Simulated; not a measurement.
{"formula": "BaLaPdSe3", "space_group": "Cmcm", "property": "band gap", "method": {"name": "HSE06, without phonons or spin–orbit coupling", "program": "dft", "known_error": "In our tests HSE06 closed several narrow gaps, of up to 0.3 eV, and an optical one of 0.75 eV. A zero can also be false where the real crystal has a lower symmetry."}, "notes": ["The calculation keeps the crystal's symmetry, so it could miss a gap that needs orbitals or charges to order, or atoms to pair."], "values": {"band_gap_eV": 0.0}, "structure": {"cell": {"a": 4.237, "b": 14.162, "c": 11.045}, "sites": [["Ba", "4c", 0, 0.2513, 0.25], ["La", "4a", 0, 0, 0], ["Pd", "4c", 0, 0.5231, 0.25], ["Se", "4c", 0, 0.9245, 0.25], ["Se", "8f", 0, 0.3576, 0.5681]], "relaxed_in": "r²SCAN+rVV10", "starting_structure": "a calculated one from the Alexandria database"}, "ground_state": {"method": "r²SCAN+rVV10", "program": "dft", "energy_above_hull_meV_per_atom": 75, "band_gap_eV": 0.0, "magnetic_order": "none"}, "run_times": {"this_property": ["HSE06 single point with band energies (12 atoms, 81 k-points, bands at 12 k-points): 44 s on 16 vCPUs (Intel Xeon).", "HSE06 single point (12 atoms, 81 k-points): 35 s on 16 vCPUs (AMD EPYC).", "Together these used 21 vCPU-minutes."]}}